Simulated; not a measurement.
{"formula": "HfTi3CN3", "space_group": "Pm-3m", "property": "Bader charges", "method": {"name": "r²SCAN, with Bader's analysis of the density", "program": "our DFT code", "known_error": "In our tests on over 100 crystals, our DFT code's and VASP's mean charges of an element differed by 0.01 e in the median, and by about 0.3 e at most, in perchlorates, where our DFT code's match a calculation with all the electrons."}, "notes": ["A Bader charge is not an oxidation state: in a salt it's usually smaller, and in an alloy it also counts how the atoms share the space.", "Our own script averages the atoms' charges, and gives any maximum of the density on a bond between two like atoms of a non-metal or metalloid to those atoms.", "Electrons between the atoms, as in an electride, count as an atom's unless the density has a maximum there.", "The values leave out spin–orbit coupling."], "values": {"mean_charges_e": {"Hf": 2.21, "Ti": 1.79, "C": -1.96, "N": -1.87}, "mean_basin_volumes_Å3": {"Hf": 10.1, "Ti": 8.0, "C": 13.2, "N": 11.5}}, "structure": {"cell": {"a": 4.343}, "sites": [["Hf", "1a", 0, 0, 0], ["Ti", "3c", 0, 0.5, 0.5], ["C", "1b", 0.5, 0.5, 0.5], ["N", "3d", 0.5, 0, 0]], "relaxed_in": "r²SCAN", "starting_structure": "a calculated one, made by putting other elements into a structure from the Materials Project or the Crystallography Open Database and relaxing it with the learned potential PET-OMat"}, "ground_state": {"method": "r²SCAN", "program": "our DFT code", "energy_above_hull_meV_per_atom": 39, "magnetic_order": "none"}, "run_times": {"this_property": ["Our DFT code, r²SCAN single point with Bader charges (8 atoms, 1,024 k-points): 12 s on 4 vCPUs (AMD EPYC)."]}}